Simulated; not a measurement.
{"formula": "Sc4MgSnC2", "space_group": "P-6m2", "property": "plasma frequency and Fermi velocity", "method": {"name": "r²SCAN", "program": "The DFT code and BoltzTraP2 26.3.1", "known_error": "In our tests on 28 metals, its plasma frequencies missed the measured ones by 13% in the median and were mostly too high, most of all in the magnets Fe and FeSn, at 1.7 and 2.6 times the measured."}, "notes": ["BoltzTraP2 interpolated the bands from 1243 irreducible k-points. The sums over the Fermi surface are at 300 K, without spin–orbit coupling. The plasma frequency is Drude's, unscreened. All electrons are taken to have one mean free path λ, which isn't calculated. Correlations that make electrons heavier are left out.", "These are the figures of the magnetic order that is given, and can change much with that order."], "caution": "The crystal's structure or ground state is in some doubt; see the notes after the results.", "values": {"plasma_frequency_eV": 3.19, "rms_fermi_velocity_1e5_m_per_s": 4.66, "resistivity_times_mean_free_path_1e-16_ohm_m2": 29.8, "lowest_plasma_frequency_eV": 0.48, "highest_plasma_frequency_eV": 3.89, "resistivity_times_mean_free_path_along_best_axis_1e-16_ohm_m2": 20.1, "resistivity_times_mean_free_path_along_worst_axis_1e-16_ohm_m2": 779}, "structure": {"cell": {"a": 3.351, "c": 15.513}, "sites": [["Sc", "2g", 0, 0, 0.3393], ["Sc", "2h", "1/3", "2/3", 0.1826], ["Mg", "1a", 0, 0, 0], ["Sn", "1d", "1/3", "2/3", 0.5], ["C", "2i", "2/3", "1/3", 0.2609]], "relaxed_in": "r²SCAN", "starting_structure": "a calculated one from the Open Quantum Materials Database"}, "ground_state": {"method": "r²SCAN", "program": "dft", "energy_above_hull_meV_per_atom": 98, "magnetic_order": "antiferromagnetic"}, "notes_on_the_results": {"notes": ["The plasma frequency is 3.89 eV in the ab plane and 0.48 along c, with a root mean square of 3.19. On their own k-mesh, these sums have 0.34 states per eV and atom at the Fermi level.", "The resistivity times λ is 20.1 × 10⁻¹⁶ Ω m² in the ab plane and 779 along c, with a harmonic mean of 29.8.", "The remaining notes are on the crystal's structure and ground state.", "Only some starts reach its moments, and DFT often gives such a metal moments that the real one lacks, so this one's may not be real."]}, "run_times": {"this_property": ["r²SCAN single point with band energies, 7 runs (8 atoms, 900 k-points, spin-polarised): from 23 s (bands at 422 k-points) to 64 s (bands at 1,243 k-points) on 16 vCPUs, summing to 4.1 min.", "BoltzTraP2, band interpolation and Boltzmann transport, 4 runs (8 atoms, 10 bands): from 8 s (198 irreducible k-points) to 18 s (1,243 irreducible k-points) on 4 vCPUs (Intel Xeon), summing to 50 s.", "Together these used 68 vCPU-minutes."]}}